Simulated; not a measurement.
{"formula": "AgGaSiSe4", "space_group": "I-4", "property": "point defect", "of": {"defect": "Sn on Ga's site"}, "method": {"name": "HSE06 supercell at one k-point, with the atoms held where r²SCAN+rVV10 left them after a search in PBEsol, and corrected for its size", "program": "VASP 6.6.1, with our DFT code for the band gap and the permittivities, and pydefect 0.10.1 for the correction"}, "notes": ["Charges from +1 to −1 were calculated, in a supercell of 56 atoms whose images lie 11.5 Å apart. There, at one mean-value k-point, away from Γ, VASP relaxed nine defect structures with PBEsol, and then, with r²SCAN+rVV10, the best at each charge that the defect held. A relaxation stops, often at its first step in the second functional, once it is predicted to gain under 4 meV more in the first or 8 meV in the second, and that gain is counted. One that runs out of steps may have up to 50 meV left. The size correction (after Kumagai and Oba) uses a static permittivity of 9.3 to 10.0 by axis.", "Only the nearest neighbours are listed, so longer bonds may be left out.", "The remaining notes are on the crystal's structure and ground state.", "r²SCAN+rVV10 puts Cu's and Ag's filled d levels too high, so such a compound's gap is typically 0.6 to 1.1 eV too narrow, and can close."], "caution": "Some of these results are doubtful; see the notes after them.", "structure": {"cell": {"a": 5.749, "c": 10.253}, "sites": [["Ag", "2a", 0, 0, 0], ["Ga", "2c", 0, 0.5, 0.25], ["Si", "2b", 0, 0, 0.5], ["Se", "8g", 0.2146, 0.2336, 0.6346]], "relaxed_in": "r²SCAN+rVV10", "starting_structure": "a guess, made by putting other elements into a structure that a learned potential had relaxed, and scaling its cell"}, "values": {"host_band_gap_eV": 2.64, "stable_charges": [1, 0, -1], "transition_levels": [{"charges": "+1/0", "above_valence_band_eV": 1.51, "below_conduction_band_eV": 1.14}, {"charges": "0/-1", "above_valence_band_eV": 1.56, "below_conduction_band_eV": 1.09}]}, "ground_state": {"method": "r²SCAN+rVV10", "program": "our DFT code", "energy_above_hull_meV_per_atom": 0, "magnetic_order": "none"}, "notes_on_the_results": {"notes": ["VASP then ran HSE06 on three of the defect's structures and on the perfect cell, with the atoms held. Those are the states that were stable in r²SCAN or might become so, and the hybrid hasn't tested any other charge. The valence-band top is the perfect cell's highest level, moved by r²SCAN's step from its k-point to the true top, and the gap of 2.6 eV is HSE06's by our DFT code.", "As the Fermi level rises through the gap, the defect's charge goes from +1 to 0, then −1. (+1/0) lies 1.51 eV above the valence-band top and 1.14 eV below the conduction-band bottom. (0/−1) lies 1.56 eV above the valence-band top and 1.09 eV below the conduction-band bottom.", "Counting from the valence-band top, the study from r²SCAN+rVV10's energies, in the same gap, has (+1/0) at 1.38 eV; (0/−1) at 1.52 eV.", "At a charge of +1, it has 4 Se at 2.57 Å, where Ga had 4 Se at 2.43 Å. At a charge of 0, with one unpaired electron and 88% of the atoms' spin on one Sn and four Se, it has 4 Se at 2.70 Å, where Ga had 4 Se at 2.43 Å. At a charge of −1, it has 4 Se at 2.78 to 2.86 Å and 1 Ag at 3.37 Å, where Ga had 4 Se at 2.43 Å, and lies 0.5 Å off the site.", "The charge 0 is stable by only 0.03 eV, which is within this method's error, so it may not be stable at all. HSE06 often makes so wide a gap too narrow, by a few tenths of an eV or, in the widest, by over 2 eV, so levels may lie further from one edge or both than is given, and one just inside the true gap may be missed."], "on_the_method": {"known_error": "Twenty donors' levels were 0.13 eV from measured ones on average, but the eight deeper than 0.1 eV were 0.3 off and the worst 1.2."}}, "run_times": {"this_property": ["Our DFT code, r²SCAN single point, 2 runs (7 atoms): 9 s (4×4×4 k-mesh) and 13 s (245 k-points) on 4 vCPUs (AMD EPYC).", "Our DFT code, r²SCAN single point with band energies, 2 runs (7 atoms, 4×4×4 k-mesh): 8 s (bands at 13 k-points) and 14 s (bands at 63 k-points) on 4 vCPUs (AMD EPYC).", "Our DFT code, HSE06 single point with band energies (7 atoms, 4×4×4 k-mesh, bands at 3 k-points): 2.2 min on 16 vCPUs (Intel Xeon).", "Our DFT code, r²SCAN single point with band energies (7 atoms, 5×5×5 k-mesh, bands at 4 k-points): 14 s on 4 vCPUs (Intel Xeon).", "Our DFT code, r²SCAN DFPT Γ-point phonons, permittivity and Born charges with their ground state (7 atoms, 5×5×5 k-mesh, further k-points of its own for the field's response): 51 s on 16 vCPUs (Intel Xeon).", "pydefect, finite-size charge corrections, 10 runs: 2 to 3 s each on 4 vCPUs, summing to 24 s.", "Its runs, timed or not, include those on the perfect crystal, and the semilocal search for the defect's structures."]}}